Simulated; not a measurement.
{"formula": "Hf3Rh2Pd", "space_group": "P4/mmm", "property": "optical response and colour of a metal", "method": {"name": "r²SCAN", "program": "dft", "known_error": "In our tests on 21 metals, its reflectance near 633 nm missed the measured one by 4 percentage points in the median, but by 19 to 28 in copper, TiN and AuAl₂, and in an earlier test by 38 in VN."}, "notes": ["The spectrum is that of independent particles, without local fields or spin–orbit coupling. The free electrons' damping isn't calculated, but taken as 0.1 eV. The transitions between bands are smeared by 0.1 eV, and their lifetimes, which would smooth peaks and dips, are left out.", "A reflectance is a flat surface's at normal incidence, and the colour is that of its mirror reflection in daylight. They and ε are means over polarisations. The film is free-standing and has that mean ε, and the sunlight is AM1.5G. The sphere is far smaller than the wavelength, and a value for a range is a mean over photon energy. The dip is the lowest clear local minimum from 390 to 750 nm, and its place is only rough.", "The lowest plasmon is taken as the first energy at which ε₁ rises through zero with an ε₂ under 2, or under 5 if that zero is sharp. The strongest peak of energy loss can lie far higher. Over 8 eV ε₁ often grazes zero, so the plasmon can be many eV wide, and another zero could have counted. Its energy hasn't been tested against measurement."], "values": {"unscreened_plasma_energy_of_free_electrons_eV": 5.74, "least_unscreened_plasma_energy_over_polarisations_eV": 4.22, "polarisation_of_plasmon_and_onset": "across c", "lowest_plasmon_eV": 12.21, "interband_onset_eV": null, "reflectance_percent": {"450 nm": 26, "550 nm": 48, "633 nm": 56, "650 nm": 59}, "permittivity_at_633_nm": {"ε1": -5.3, "ε2": 8.3}, "dip_in_reflectance": {"wavelength_nm": 460, "reflectance_percent": 25}, "interband_ε2": {"0.5 eV": 95, "0.75 eV": 41, "1 eV": 21, "1.25 eV": 14, "1.5 eV": 11, "2 eV": 7.9, "3 eV": 6.6, "5 eV": 12}, "plasmonic_quality_−ε1/ε2_at_633_nm": 0.64, "colour_CIELAB": {"L*": 74, "a*": 3, "b*": 26, "C*": 26}, "sunlight_absorbed_by_an_opaque_piece_percent": 36, "daylight_through_a_10_nm_film_percent": 50, "width_of_hyperbolic_range_eV": 0.0, "absorption_of_a_small_sphere_in_water_um2_per_um3": {"400 to 700 nm": 26, "700 to 1350 nm": 5.1}, "mean_interband_ε2_from_800_to_2500_nm": 30}, "structure": {"cell": {"a": 3.235, "c": 10.052}, "sites": [["Hf", "1a", 0, 0, 0], ["Hf", "2g", 0, 0, 0.3268], ["Rh", "2h", 0.5, 0.5, 0.1616], ["Pd", "1d", 0.5, 0.5, 0.5]], "relaxed_in": "r²SCAN", "starting_structure": "a calculated one from the Alexandria database"}, "ground_state": {"method": "r²SCAN", "program": "dft", "energy_above_hull_meV_per_atom": 73, "magnetic_order": "none"}, "notes_on_the_results": {"notes": ["The free electrons' plasma energy is 5.74 eV (6.4 across c and 4.2 along c). The plasmon is given for light polarised across c, where the crystal conducts best. That polarisation's ε₁ first rises through zero at 2.45 eV, but with an ε₂ of 5.8 that is too damped to count as a plasmon. The lowest zero that is sharp, or has little loss, is the plasmon at 12.21 eV.", "Up to 8 eV, the mean ε₂ of the transitions between bands has a local peak of 18 at 4.5 eV. For light polarised across c, the ε₂ of the transitions between bands is already over 1 at 0.3 eV, the lowest energy that is looked at, so no onset is given. A clear window, in which it stays under 1 just above the plasmon, is looked for only where the plasmon lies under 5 eV.", "At 633 nm, by axis, ε is −4.2 + 8.3i across c and −7.6 + 8.2i along c. Depending on the polarisation, it reflects 53% across c and 64% along c, a contrast of 11 points.", "Between 0.5 and 5 eV, a small sphere of it in water absorbs with its most prominent peak at 2.36 eV, where its cross-section for each volume is 40 μm² per μm³ and ε is −2.2 + 5.0i for the polarisation that absorbs most. The sphere's plasmon needs ε₁ near −3.5 and a small ε₂.", "From 4.58 eV to 4.76 eV, ε₁ is negative for one polarisation and positive for another, and that is the widest of several such stretches. But to count as hyperbolic it has to be larger in size than ε₂ in both, and no such range is 0.05 eV wide. Within that stretch it comes nearest at 4.66 eV, where ε is −1.5 + 16i across c and 1.8 + 17i along c."]}, "run_times": {"this_property": ["r²SCAN single point with independent-particle optics (6 atoms, 588 k-points, 147-point k-mesh for the optics, 129 bands, k·p interpolation between the k-points): 68 s on 4 vCPUs (AMD EPYC)."]}}